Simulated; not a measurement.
{"formula": "TaFeSi", "space_group": "Cmcm", "property": "electric field gradients and quadrupole couplings", "method": {"name": "r²SCAN", "program": "dft", "known_error": "In our tests on 74 crystals, none a known magnet or with a U, 83 quadrupole couplings lay typically 10% from the measured ones, but small ones can be far off, and in four salts with nearly degenerate d orbitals Fe's Mössbauer splittings were mostly 1.6 to 3 times too large."}, "notes": ["The gradients are for atoms at rest. Vzz is the tensor's principal value of largest size. A coupling is the size of eQVzz/h, for the isotope's tabulated quadrupole moment Q (Stone, IAEA, INDC(NDS)-0833, 2021).", "Spin–orbit coupling is left out, which can move the gradients at and beside Ta. In our tests it moved some heavy elements' by next to nothing, and Bi's in Bi₂Se₃ by over half.", "The gradients are those of the magnetic state, whose order, uneven filling of the orbitals or slight distortion can give a site a gradient or an asymmetry that the structure's symmetry forbids. Where it makes a site's atoms differ, the largest is given. An NQR line leaves out the hyperfine field of that order, which would split it.", "The remaining notes are on the crystal's structure and ground state.", "r²SCAN puts the magnetic metals Cr, Fe and Co too low in energy beside many of their compounds, so one that has been made can seem unstable, most of all where that element is among its competing phases.", "r²SCAN can give a metal moments that are too large, or that the real one lacks, and can choose the wrong order."], "caution": "Some of these results are doubtful; see the notes after them.", "values": {"sites": {"Ta": {"Vzz_1e21_V_per_m2": 10.9, "asymmetry": 0.25, "Vzz_axis": "along a", "isotope": "181Ta", "quadrupole_coupling_size_MHz": 833, "highest_NQR_line_MHz": 177}, "Fe": {"Vzz_1e21_V_per_m2": 1.29, "asymmetry": 0.99}, "Si": {"Vzz_1e21_V_per_m2": -2.83, "asymmetry": 0.57}}}, "structure": {"cell": {"a": 3.67, "b": 9.091, "c": 4.846}, "sites": [["Ta", "4c", 0, 0.287, 0.25], ["Fe", "4a", 0, 0, 0], ["Si", "4c", 0, 0.5845, 0.25]], "relaxed_in": "r²SCAN", "starting_structure": "a calculated one from the Alexandria database"}, "ground_state": {"method": "r²SCAN", "program": "dft", "energy_above_hull_meV_per_atom": 39, "magnetic_order": "antiferromagnetic"}, "notes_on_the_results": {"notes": ["By Löwdin's projections, Ta's d orbitals hold 4.21 electrons, and dxy + dx²−y² − (dxz + dyz)/2 − dz² is +0.07, with z along the axis of Vzz. These counts move charge from anions to cations, so they compare only between sites with like neighbours, and to about 0.03 electron. A positive imbalance makes Vzz more positive, but uneven p orbitals, which aren't counted, often outweigh it.", "At Fe and Si, a coarser mesh of k-points may change the gradient by up to a quarter, or by 0.04 × 10²¹ V/m² where it is small.", "Where the asymmetry is near 1, Vzz's sign and axis say little.", "The remaining notes are on the crystal's structure and ground state.", "The crystal lies 39 meV per atom above another structure of this formula, one from the Materials Project in space group Pnma.", "In its magnetic order, a distortion strains the crystal by up to 0.3% and shifts atoms by up to 0.01 Å, which is averaged out in the structure that is given."]}, "run_times": {"this_property": ["r²SCAN single point with electric field gradients, 2 runs (12 atoms, spin-polarised): 40 s (540 k-points) and 73 s (1,170 k-points) on 16 vCPUs (Intel Xeon).", "r²SCAN single point (12 atoms, 540 k-points, spin-polarised): 52 s on 16 vCPUs (Intel Xeon).", "Together these used 44 vCPU-minutes."]}}